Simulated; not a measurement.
{"formula": "La2Zn15In2", "space_group": "R-3m", "property": "orbital make-up of the electronic states", "method": {"name": "r²SCAN, with Löwdin's projections of the states", "program": "our DFT code", "known_error": "In our tests on 61 crystals, our DFT code and VASP agreed within 0.05 eV on a centre and 1 point on a share nine times in ten, but another choice of orbitals often changes a share by 10 to 60% of itself, and typically moves a centre by 0.1 eV, or by 0.3 for an early metal's d and 0.7 for a metal's p."}, "notes": ["Our DFT code projects the states on free atoms' orbitals, made orthogonal by Löwdin's method, and our own script averages over energy, so counts and shares are approximate.", "A shell's centre is the mean energy of the middle 80% of its filled states, over all its element's atoms, and its marks are the means around their 10% and 90% points. Its count includes its share of the bonds, so a formally empty shell has one too.", "In our tests against measurement (in arXiv:1505.05245 and arXiv:2007.11150), r²SCAN put the d states of Zn and Cd 1.6 to 3.2 eV too high.", "Energies are from the Fermi level, and states are counted down to −12 eV, or −17 for La 5d, Zn 3d, In 5s and In 5p. A shell may have gaps between its marks, so its centre is a mean and needn't be a level. Weight in a distant band can pull a mark far out, and the centre too.", "Densities of states are of both spins, and are converged to about 5%, except beside narrow peaks and in dips. Those at the Fermi level are averaged over about 0.1 eV, so beside a steep edge they take in its tail.", "The d shell of La is wide enough to take in part of the neighbours' states, so its weight in the filled states and at the Fermi level can be too high.", "The f shell of La is empty in the free atom, so its count is mixed in from other states, and its weight in the filled states and at the Fermi level depends much on the projection.", "These states are calculated without spin–orbit coupling, which would split In 5p."], "caution": "Some of these results are doubtful; see the notes after them.", "structure": {"cell": {"a": 9.212, "c": 13.34}, "sites": [["La", "6c", 0, 0, 0.341], ["Zn", "9d", 0.5, 0, 0.5], ["Zn", "18f", 0.3022, 0, 0], ["Zn", "18h", 0.1602, 0.8398, 0.4895], ["In", "6c", 0, 0, 0.1039]], "relaxed_in": "r²SCAN", "starting_structure": "a calculated one from the Alexandria database"}, "values": {"filled_shells": {"La 5d": {"electrons_per_atom": 3.3, "centre_eV": -2.37, "lower_mark_eV": -6.6, "upper_mark_eV": -0.6}, "La 4f": {"electrons_per_atom": 0.2, "centre_eV": -1.56, "lower_mark_eV": -5.7, "upper_mark_eV": -0.2}, "Zn 3d": {"electrons_per_atom": 10.0, "centre_eV": -7.88, "lower_mark_eV": -8.5, "upper_mark_eV": -7.4}, "In 5s": {"electrons_per_atom": 1.4, "centre_eV": -6.5, "lower_mark_eV": -10.1, "upper_mark_eV": -2.8}, "In 5p": {"electrons_per_atom": 3.2, "centre_eV": -3.92, "lower_mark_eV": -8.5, "upper_mark_eV": -1.0}}, "states_at_the_fermi_level_per_eV_per_atom": 0.21, "mean_states_per_eV_per_atom_in_ranges_from_the_fermi_level": {"−1.5 to 0 eV": 0.29, "−0.3 to 0 eV": 0.2, "0 to 0.3 eV": 0.22, "0 to 1.5 eV": 0.34}, "shares_at_the_fermi_level_percent": {"La 5d": 26, "In 5p": 9, "La 4f": 5, "Zn 3d": 2, "In 5s": 1, "the rest": 57}, "states_at_the_fermi_level_per_eV_per_atom_of_its_element": {"La 5d": 0.53, "La 4f": 0.11, "Zn 3d": 0.005, "In 5s": 0.026, "In 5p": 0.18}}, "ground_state": {"method": "r²SCAN", "program": "our DFT code", "energy_above_hull_meV_per_atom": 46, "magnetic_order": "none"}, "notes_on_the_results": {"notes": ["Within 1.5 eV of the Fermi level the density of states, per eV and atom and averaged over about 0.1 eV, is highest (0.52) at the upper end of that range. Within 1.5 eV of the Fermi level it is lowest (0.18) at −0.30 eV.", "The rest of the states lies in shells that aren't named, such as most elements' outer s, or in no orbital, as between the atoms. At the Fermi level it is so large that the named shells are a poor description. Most metals' empty p shells aren't projected on, so their neighbours' counts and shares take in part of that weight."]}, "run_times": {"this_property": ["Our DFT code, r²SCAN single point with density of states (19 atoms, 5×5×5 k-mesh, 10×10×10 k-mesh for the density of states): 30 s on 16 vCPUs (AMD EPYC)."]}}